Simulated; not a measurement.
{"formula": "Li2Ti2RhIrGa2", "space_group": "P-4m2", "property": "magnetic ground state among collinear orders", "method": {"name": "r²SCAN", "program": "dft", "known_error": "On metals with no moment on V to Ni or in an f shell in our tests, it told rightly whether a magnet has a net moment or is an antiferromagnet in 4 of 7, gave moments to 7 of 18 that have no magnetic order, and made weak magnets' moments several times too large. Its competing phases and elements may have used any of our builds. Put on one zero, their energies agreed within 0.13 meV per atom in nine of ten, but about one magnetic run in fifty ended in another state."}, "notes": ["The moments are spins alone, and a site's is that within a sphere whose radius is about 0.4 of its atom's shortest bond.", "The values with spin–orbit coupling rest on a further run, with no atom moved and the spins started along c. All the others leave it out.", "r²SCAN can give a metal moments that are too large, or that the real one lacks, and can choose the wrong order."], "caution": "Some of these results are doubtful; see the notes after them.", "structure": {"cell": {"a": 4.287, "c": 6.07}, "sites": [["Li", "1a", 0, 0, 0], ["Li", "1c", 0.5, 0.5, 0.5], ["Ti", "2g", 0, 0.5, 0.2509], ["Rh", "1b", 0.5, 0.5, 0], ["Ir", "1d", 0, 0, 0.5], ["Ga", "2g", 0, 0.5, 0.7507]], "relaxed_in": "r²SCAN", "starting_structure": "a calculated one from the Open Quantum Materials Database"}, "values": {"magnetic_order": "ferromagnetic", "kind_of_order_is_decided_in_this_method": true, "net_moment_μB_per_formula_unit": 1.63, "magnetisation_T": 0.17, "site_moments_μB": {"Ti": 0.49, "Ga": 0.04}, "spin_polarisation_at_fermi_level_percent": -30, "with_spin_orbit": {"sizes_of_spin_moments_μB": {"Ti": 0.45}, "net_spin_moment_μB_per_formula_unit": 1.48}, "without_it_on_the_same_k_points": {"sizes_of_spin_moments_μB": {"Ti": 0.5}, "net_spin_moment_μB_per_formula_unit": 1.64}, "list_of_orders": [{"order": "parallel spins", "energy_meV_per_magnetic_atom": 0}, {"order": "no moments", "energy_meV_per_magnetic_atom": 28}]}, "ground_state": {"method": "r²SCAN", "program": "dft", "energy_above_hull_meV_per_atom": 0}, "notes_on_the_results": {"notes": ["By their coarse meshes of k-points, the list's energies can be several meV off.", "The polarisation is averaged over about 0.1 eV, and is negative since it favours the minority spin.", "This is the lowest state found from ten collinear starts. The list's distances and energies, per Ti, are from rougher runs with fewer k-points, on the structure relaxed from parallel spins. With the two compared states relaxed and with the full k-points, the best other state lies 20 meV per Ti higher.", "It isn't a half-metal: the majority spin has a gap of 0.81 eV, but the Fermi level lies 0.26 eV below it."]}}